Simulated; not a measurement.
{"property": "adsorption energy", "adsorbate": "[AlMe2(OiPr)]2", "adsorbate_name": "isopropoxodimethylaluminium dimer", "adsorbate_formula": "C10H26Al2O2", "surface": "bare Cu(111)", "series": ["Adsorption of [AlMe2(OiPr)]2 on the metals, nitrides and oxides that meet in selective deposition, changing the surface"], "definition": "The energy of the slab with one adsorbate, less those of the relaxed clean slab and the free adsorbate, so that a negative one means binding. It has no zero-point, thermal or spin–orbit term.", "method": "Plane-wave PAW DFT, with a dipole correction and Gaussian smearing of 0.2 eV, extrapolated to none. r²SCAN+rVV10 relaxed the slabs at a cutoff of 570 eV with a shifted 2×2 mesh, and their energies are single points with a shifted 3×3 mesh. rev-vdW-DF2 and vdW-DF2 each relaxed the lowest structure and its references again, with no search of its own (so a looser form may be lower in it) and with the slab scaled to its own lattice, at 510 eV (570 for vdW-DF2). The free adsorbate is in a box, at Γ with 0.01 eV of smearing, relaxed from a conformer that the learned potential OrbMol chose. The DFT code's cutoffs are the middle of a smooth edge, and its single points have its search for lower electronic states. The slab's runs have no spin.", "slab": "The slab was cut from the bulk crystal, with 4 atomic layers. The lowest 2 are held at the bulk's places. Its pattern was then repeated in a wider cell. Its cell has 108 Cu, and one adsorbate on one side, which is 0.67 per nm².", "search": "The learned potential PET-MAD with D3 and another learned potential proposed poses from 240 starts and 48 further moves. DFT took a few steps in 10 trials, and went on to relax 4. The search was for the whole molecule, and didn't look for its reactions, whose products may lie much lower. Starts were put in contact, so a barrier may lie between the gas and a structure here.", "known_errors": "Against 16 measured energies of NH₃ and small organic molecules on Cu, Ag, Au and Pt, r²SCAN+rVV10 failed our check. It missed them by 0.22 eV on average (31% of their mean), always binding too strongly, and changes between like cases by 0.22 eV (42%). The other methods' errors in the energies were 11% in rev-vdW-DF2, 34% in vdW-DF2 and 55% in RPBE (4 cases). None of those adsorbates had Al. Against the RPA on its own structures, on Cu, Ru, Mo and TiN, r²SCAN+rVV10 bound molecules more strongly by 0.42 eV on average (44%, in 38 cases), and atoms and radicals by 0.45 eV (12%, in 17). rev-vdW-DF2 did so by 21% and 13%. In 70 random cases, two searches that were at least as thorough as this one differed by over 0.05 eV in five (by up to 1.2 eV, or about 50%), and in a sixth only one of them found a minimum with the molecule whole. So a lower structure is missed in a few per cent or more. In 25 cases, 1.3 to 2 times the area moved the energy by 0.02 eV on average (1%), and 0.19 at most. On ten metallic faces two more held layers moved CO's and O's energies by 0.06 eV on average (2%), and by 0.13 at most.", "adsorption_energy_eV": {"r²SCAN+rVV10": -1.18, "rev-vdW-DF2": -0.89, "vdW-DF2": -0.72}, "agreement": "The 3 functionals agree on the sign. They span 0.46 eV, or 39% of r²SCAN+rVV10's value.", "log10_of_the_desorption_rate_per_s": {"about": "Only an estimate, which takes the binding energy for the barrier. Its prefactor of 1e16 per second is assumed, and could be off by two or three powers of ten. Each 0.1 eV of error in the energy is about another, and r²SCAN+rVV10 mostly binds too strongly, so the true rate is probably higher, and may lie outside the range. A reaction may come first.", "150 °C": {"r²SCAN+rVV10": 2, "range_over_the_functionals": [2, 7]}, "300 °C": {"r²SCAN+rVV10": 6, "range_over_the_functionals": [6, 10]}}, "in_r²SCAN+rVV10": {"geometry": {"about": "A bond here is a distance within 0.4 Å of the sum of two covalent radii, or 0.3 Å with H, and a partial one within about 0.7 Å.", "binding": "Its H is near enough to the surface's Cu for a long or partial bond.", "bonds_to_the_surface": {"adsorbate H (which had bonds to 1 C) to surface Cu": {"ang": [2.05], "bond_index_ICOBI": [0.03]}}, "height_of_its_lowest_C_over_the_outermost_Cu_ang": 2.77, "its_most_changed_bonds_free_and_adsorbed_ang": {"Al–C": [[1.957, 1.973], [1.957, 1.971], [1.957, 1.948], [1.957, 1.949]], "C–H": [[1.095, 1.111], [1.095, 1.11], [1.097, 1.103], [1.092, 1.095]], "C–O": [[1.439, 1.451], [1.439, 1.447]]}, "largest_move_in_the_slab_but_for_H_ang": {"Cu": 0.04}, "shortest_distance_to_its_periodic_images_ang": 4.82}, "parts_of_the_energy_eV": {"straining_the_slab": 0.02, "straining_the_adsorbate": 0.12, "between_its_periodic_images_without_the_slab": -0.01, "joining_the_two_in_those_shapes": -1.31}, "rVV10's_term_within_the_whole_eV": -0.81, "bader_charges_e": {"net_on_the_adsorbate's_atoms": 0.04, "at_its_closest_bonds_before_and_after": {"adsorbate H (which had bonds to 1 C)": [-0.02, -0.04], "surface Cu": [-0.03, 0.06]}}, "dipole_of_the_free_adsorbate_debye": 0.0, "work_function_clean_and_covered_eV": [4.94, 4.29], "d_band_centre_of_the_clean_site_from_the_fermi_level_eV": {"Cu": -2.6}, "structure": {"about": "In Å, from the slab's nearest atom, with z along the outward normal.", "cell_ang": [[13.081, 0.0, 0.0], [-6.541, 11.329, 0.0], [0.0, 0.0, 30.0]], "adsorbate": ["Al -1.76 3.15 4.43", "C -2.26 4.02 2.73", "H -3.31 4.33 2.68", "H -1.63 4.88 2.48", "H -2.10 3.22 1.97", "C -2.17 3.99 6.14", "H -3.25 4.14 6.28", "H -1.70 4.97 6.23", "H -1.82 3.39 6.98", "C 2.32 2.30 3.78", "C 1.05 3.11 3.59", "C 1.20 4.54 4.06", "O -0.04 2.48 4.31", "H 2.59 2.27 4.84", "H 2.21 1.28 3.41", "H 3.14 2.77 3.23", "H 0.78 3.10 2.52", "H 1.47 4.56 5.12", "H 0.28 5.11 3.91", "H 1.99 5.03 3.48", "Al -0.45 0.68 4.43", "C 0.01 -0.12 6.14", "H 1.09 -0.28 6.24", "H -0.45 -1.11 6.28", "H -0.30 0.50 6.99", "C 0.00 -0.24 2.74", "H 1.01 -0.65 2.70", "H -0.71 -1.04 2.51", "H -0.09 0.56 1.97", "C -4.53 1.56 3.95", "C -3.45 0.69 4.56", "C -3.40 -0.68 3.93", "O -2.17 1.35 4.39", "H -4.35 1.68 2.87", "H -4.57 2.55 4.41", "H -5.51 1.09 4.08", "H -3.61 0.60 5.64", "H -3.21 -0.60 2.86", "H -2.61 -1.30 4.38", "H -4.35 -1.20 4.08"], "nearest_atoms_of_the_slab": ["Cu 0.00 0.00 0.00", "Cu -2.19 3.79 0.00", "Cu 0.01 2.53 -0.07", "Cu -2.20 1.26 -0.07", "Cu -2.18 6.32 -0.05", "Cu -2.20 -1.26 -0.06", "Cu 2.18 3.79 -0.04", "Cu 0.01 5.05 -0.05", "Cu -4.38 5.05 -0.05", "Cu 0.00 -2.53 -0.05", "Cu -4.38 2.52 -0.05", "Cu 2.19 -1.26 -0.05", "Cu 2.20 1.27 -0.05", "Cu -4.37 0.00 -0.04", "Cu 4.36 2.53 -0.03", "Cu -4.37 -2.52 -0.03", "Cu -6.55 1.26 -0.03", "Cu 2.18 6.30 -0.03"]}}, "as_the_other_functionals_relaxed_it": {"rev-vdW-DF2": {"lattice_longer_by_percent": 1.3, "distance_from_its_H_to_Cu_ang": 2.13}, "vdW-DF2": {"lattice_longer_by_percent": 5.4, "binding": "No atom of it is within bonding distance of the surface, and it has no ordinary hydrogen bond.", "distance_from_its_H_to_Cu_ang": 2.37}}, "orbital_levels_from_the_vacuum_eV": {"about": "An empty level within 1.2 eV of the vacuum is left out.", "r²SCAN+rVV10": {"free_adsorbate": {"highest_filled": -5.87}}}, "runs_below": "They are those on the slab with its adsorbate, and any that ran out of memory. The references' had like inputs, and are left out with their warnings. The first steps were stopped after six on purpose, which the DFT code can call a failure.", "run_times": ["relaxations with a learned potential, and not DFT (148 atoms): 70 s on one shared H100.", "search for poses with the learned potential PET-MAD-S 1.6.0 and D3 (148 atoms): 3,087 s on 16 vCPUs (AMD EPYC).", "r²SCAN+rVV10 first steps from several poses in the DFT code, 3 runs (148 atoms): 1,634 to 3,798 s each on 8 vCPUs (AMD EPYC, Intel Xeon).", "r²SCAN+rVV10 relaxation, 4 runs (148 atoms): 333 to 2,633 s each on 8 vCPUs (AMD EPYC).", "r²SCAN+rVV10 single point, 5 runs (148 atoms): 534 to 1,191 s each on 16 vCPUs (AMD EPYC).", "rev-vdW-DF2 relaxation (148 atoms): 453 s on 8 vCPUs (AMD EPYC).", "rev-vdW-DF2 single point (148 atoms): 117 s on 32 vCPUs (Intel Xeon).", "run in the DFT code that needed more memory: 144 s on 8 vCPUs (AMD EPYC).", "vdW-DF2 relaxation (148 atoms): 472 s on 16 vCPUs (AMD EPYC).", "vdW-DF2 single point (148 atoms): 208 s on 32 vCPUs (Intel Xeon)."]}